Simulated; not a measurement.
{"property": "adsorption energy", "adsorbate": "CF3", "adsorbate_name": "trifluoromethyl radical", "adsorbate_formula": "CF3", "surface": "amorphous SiO₂ with 4.1 OH per nm²", "series": ["Adsorption of CFx on amorphous SiO₂ with 4.1 OH per nm², changing the number of F", "Adsorption of CF3 on hydroxylated amorphous oxides, changing the oxide", "Adsorption of CF3 on hydroxylated SiO₂, changing its form and face", "Adsorption of CF3 on the metals, nitrides and oxides that meet in selective deposition, changing the surface"], "definition": "The energy of the slab with one adsorbate, less those of the relaxed clean slab and the free adsorbate, so that a negative one means binding. It has no zero-point, thermal or spin–orbit term.", "method": "Plane-wave PAW DFT, with a dipole correction and Gaussian smearing of 0.01 eV, extrapolated to none. r²SCAN+rVV10 relaxed the slabs at a cutoff of 570 eV with the Γ point. rev-vdW-DF2, RPBE-D3, HSE06-D3 and ωB97M-V are self-consistent single points on those structures, at 510 eV (570 for ωB97M-V). D3 is the dftd3 library's, with zero damping for RPBE and Becke–Johnson damping for HSE06. The free adsorbate is in a box, at Γ. The DFT code's cutoffs are the middle of a smooth edge, and its single points have its search for lower electronic states. Its runs with the adsorbate are spin-polarised, with the total moment held.", "slab": "The slab was cut from a glass that the learned potential PET-MAD-S 1.6 quenched from the melt, and that r²SCAN+rVV10 relaxed to zero stress. Its lower part is held, and the cut bonds there are capped with H or OH. That potential chose which silanols to condense, and annealed the top, and r²SCAN+rVV10 then chose among several forms. Its cell has 60 O, 29 Si and 12 H, and one adsorbate on one side, which is 0.69 per nm².", "search": "The learned potential PET-MAD with D3 and another learned potential proposed poses from 208 starts and 48 further moves. DFT took a few steps in 12 trials, and went on to relax 6. The search was for the whole molecule, and didn't look for its reactions, whose products may lie much lower. Starts were put in contact, so a barrier may lie between the gas and a structure here.", "known_errors": "Against 14 measured energies of small molecules on hydroxylated silica, r²SCAN+rVV10 failed our check. It missed them by 0.51 eV on average (95% of their mean), mostly binding too strongly, and changes between like cases by 0.30 eV (326%). The other methods' errors in the energies were 83% in rev-vdW-DF2, 78% in RPBE-D3, 101% in HSE06-D3 and 93% in ωB97M-V. All but one of those cases set a powder against the best site of a small patch of glass, which has deep hollows and strained Si. They leave out additions across a Si–O bond, by a rule made after the first results. On quartz, the one crystal, r²SCAN+rVV10's error was 5%. None of those adsorbates had F. In 76 adsorptions of molecules on silicon and, less often, its oxide and nitride, mostly weak ones, the mean differences from our values corrected to CCSD(T) were 8% (0.05 eV) for r²SCAN+rVV10, 10% for rev-vdW-DF2, 12% for ωB97M-V, 15% for RPBE-D3 and 17% for HSE06-D3. In 70 random cases, two searches that were at least as thorough as this one differed by over 0.05 eV in five (by up to 1.2 eV, or about 50%), and in a sixth only one of them found a minimum with the molecule whole. So a lower structure is missed in a few per cent or more. In 25 cases, 1.3 to 2 times the area moved the energy by 0.02 eV on average (1%), and 0.19 at most. In 27 cases on nine crystalline faces, a slab half as thick again moved it by 0.01 eV on average (1%) and 0.08 at most, but on rutile TiO₂(110) the thickness moved it by up to 0.3 eV (12%). ", "notes": ["This is one patch of 1.5 nm² of one glass, whose sites differ from each other and from other patches'. It has strained small rings, and hollows about 5 Å deep.", "The energies here count from a higher, metastable form."], "adsorption_energy_eV": {"r²SCAN+rVV10": -0.36, "rev-vdW-DF2": -0.29, "RPBE-D3": -0.21, "HSE06-D3": -0.28, "ωB97M-V": -0.34}, "agreement": "The 5 functionals agree on the sign. They span 0.15 eV, or 42% of r²SCAN+rVV10's value.", "lower_product_from_another_start": {"about": "So in r²SCAN+rVV10 the whole adsorbate is at best metastable. The barrier to this wasn't calculated and may be high, and other products may lie lower.", "binding": "It is split into CF2 (bonded to the surface's O) and F (bonded to the surface's Si). Within the adsorbate 1 C–F bond opened. Within the slab 1 Si–O bond opened.", "energy_from_the_same_zero_eV": {"r²SCAN+rVV10": -1.47, "rev-vdW-DF2": -1.36, "RPBE-D3": -1.34, "HSE06-D3": -1.37, "ωB97M-V": -1.42}}, "in_r²SCAN+rVV10": {"geometry": {"about": "A bond here is a distance within 0.4 Å of the sum of two covalent radii, or 0.3 Å with H.", "binding": "No atom of it is within bonding distance of the surface, and it has no ordinary hydrogen bond.", "pair_that_comes_nearest_to_a_bond_ang": {"adsorbate C to surface O": 3.04}, "height_of_its_lowest_F_over_the_outermost_O_ang": -2.89, "its_most_changed_bonds_free_and_adsorbed_ang": {"C–F": [[1.32, 1.323], [1.32, 1.319], [1.32, 1.321]]}, "largest_move_in_the_slab_but_for_H_ang": {"O": 0.03}, "shortest_distance_to_its_periodic_images_ang": 10.19}, "parts_of_the_energy_eV": {"straining_the_slab": 0.0, "straining_the_adsorbate": 0.0, "joining_the_two_in_those_shapes": -0.36}, "rVV10's_term_within_the_whole_eV": -0.23, "bader_charges_e": {"net_on_the_adsorbate's_atoms": -0.02}, "dipole_of_the_free_adsorbate_debye": 0.27, "shift_of_the_vacuum_level_on_adsorption_eV": -0.02, "moments_muB": {"free_adsorbate": 1.0, "clean_slab": 0.0, "slab_with_the_adsorbate": 1.0, "of_which_on_the_adsorbate_by_hirshfeld": 0.97}, "vibrations": {"about": "Harmonic and unscaled. The slab is fixed. Modes against the surface are rough, and those under 100 cm⁻¹ aren't listed.", "free_per_cm": [1230, 1227, 1079, 700, 505, 505], "adsorbed_per_cm": [1217, 1210, 1069, 696, 506, 504], "change_of_zero_point_energy_on_adsorption_eV": 0.01}, "other_relaxed_structures": [{"binding": "No atom of it is within bonding distance of the surface. It accepts 1 hydrogen bond.", "energy_from_the_same_zero_eV": -0.33}], "structure": {"about": "In Å, from the slab's nearest atom, with z along the outward normal.", "cell_ang": [[12.048, 0.0, 0.0], [-0.184, 12.041, 0.0], [0.0, 0.0, 28.0]], "adsorbate": ["C 0.43 -2.89 2.78", "F -0.47 -2.26 3.52", "F 0.77 -2.16 1.73", "F 0.00 -4.08 2.41"], "nearest_atoms_of_the_slab": ["O 0.00 0.00 0.00", "O -2.20 -5.12 0.64", "O 3.01 -4.28 1.96", "O -2.43 -2.46 1.08", "O 2.11 -6.31 3.38", "O -2.16 0.14 2.14", "O 3.81 -0.99 1.60", "H 3.41 -3.34 4.50", "O 0.25 -3.28 -1.58", "Si 3.26 -5.19 3.31", "O 2.27 0.96 0.92", "O 3.16 -4.28 4.62", "O -1.18 -7.45 1.70", "Si -2.95 -0.91 1.17", "Si -2.84 -3.72 0.10", "O 2.39 -4.41 -0.76", "Si 3.52 0.05 0.40", "Si 0.83 1.37 0.34", "Si 3.48 -4.60 0.44", "Si -2.12 -6.75 0.57"]}}, "orbital_levels_from_the_vacuum_eV": {"about": "A thin slab's edges differ from a thick crystal's, and may be those of either face. An empty level within 1.2 eV of the vacuum is left out.", "r²SCAN+rVV10": {"clean_slab_over_the_whole_zone": {"highest_filled": -8.15, "lowest_empty": -1.94}, "free_adsorbate": {"highest_filled": -6.77, "lowest_empty": -2.92}, "with_the_adsorbate_on_the_mesh": {"highest_filled": -6.64, "lowest_empty": -2.88, "shares_of_those_on_the_adsorbate": [0.96, 0.89]}}, "HSE06": {"clean_slab_over_the_whole_zone": {"highest_filled": -9.09, "lowest_empty": -1.75}, "free_adsorbate": {"highest_filled": -7.68, "lowest_empty": -2.9}, "with_the_adsorbate_on_the_mesh": {"highest_filled": -7.5, "lowest_empty": -2.74, "shares_of_those_on_the_adsorbate": [0.96, 0.89]}}}, "runs_below": "They are those on the slab with its adsorbate, and any that ran out of memory. The references' had like inputs, and are left out with their warnings. The first steps were stopped after six on purpose, which the DFT code can call a failure.", "run_times": ["relaxations with a learned potential, and not DFT (105 atoms): 22 s on one shared H100.", "search for poses with the learned potential PET-MAD-S 1.6.0 and D3 (105 atoms): 1,160 s on 16 vCPUs (AMD EPYC).", "r²SCAN+rVV10 first steps from several poses in the DFT code, 4 runs (105 atoms): 87 to 437 s each on 8 vCPUs (AMD EPYC).", "r²SCAN+rVV10 relaxation, 5 runs (105 atoms): 82 to 651 s each on 8 vCPUs (AMD EPYC, Intel Xeon).", "r²SCAN+rVV10 forces at displaced structures, for vibrations, in the DFT code (105 atoms): 829 s on 8 vCPUs (AMD EPYC).", "r²SCAN+rVV10 single point, 4 runs (105 atoms): 91 to 158 s each on 8 vCPUs (AMD EPYC).", "rev-vdW-DF2 and RPBE single points, 2 runs (105 atoms): 93 to 110 s each on 8 vCPUs (AMD EPYC).", "HSE06 single point, 2 runs (105 atoms): 16 to 17 s each on one H200.", "ωB97M-V single point, 2 runs (105 atoms): 30 to 34 s each on one H200."]}